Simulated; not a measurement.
{"fragment": "cyclo[C(CH2CH3)CH2CH2CH2CH2CH2]", "formula": "C8H15", "face": "Mo(321)", "about": "Part of a network of reactions for the thermal atomic layer deposition of Mo on itself. The slab was cut from the crystal at rev-vdW-DF2's lattice (a = 3.149 Å), and is 8.2 Å thick, with its lowest 45% of atoms held. It has narrow (110) terraces, between close-packed steps. In rev-vdW-DF2's tests of this slab with Cl, CO and an adatom, a finer k-mesh than the energies' moved an energy of adsorption by up to 0.02 eV (0.9%), a wider cell (where the site was the same) by 0.010 eV (0.5%), and more held layers by 0.007 eV (0.4%), where the percentages are of those energies' mean size.", "method": "Plane-wave PAW DFT. rev-vdW-DF2 made the structures and vibrations, from starts that learned potentials proposed, and r²SCAN+rVV10, optB88-vdW and RPBE are single points on those structures. optB88-vdW is close kin to rev-vdW-DF2, so their agreement shows little, and RPBE has no dispersion, so it binds large fragments too weakly. A star marks what is adsorbed. Each fragment is alone in its cell on a clean face, where a film that grows is crowded and rough. Energies are electronic, with no zero-point energy unless they say so. The slab is Mo66, with its lowest 30 atoms held, in a cell of 1.11 nm² by 27.5 Å, with a dipole correction. Its k-mesh is 2×2 shifted for structures and 3×3 for energies, which are extrapolated from a Gaussian smearing of 0.2 eV. Each energy had a search for lower electronic states. rev-vdW-DF2's also tested for a magnet, and the other methods have spin only where it found one. Free molecules and solids were relaxed in rev-vdW-DF2 too, in cells and meshes of their own, and each method has one cutoff for them and the slab. Atoms count as bonded within 1.22 times the sum of their covalent radii plus 0.1 Å, and hollows of different stacking aren't told apart. Wavenumbers are with the slab held still, so by the reduced mass the stretch of a bond to one of its atoms is too low, by up to about half where that atom is much the lighter.", "search": "The learned potential PET-MAD relaxed 112 starts, which were made by docking it at random sites. It then tried 96 changes to the lowest. Another learned potential relaxed 144 more starts. DFT relaxed 5 of the proposed structures.", "known_errors": ["Against 9 binding energies of H, O and small molecules on Ru, Rh and Ir, derived from measurements, the mean absolute error was 0.33 eV (29% of the mean size) in rev-vdW-DF2, 0.49 (43%) in r²SCAN+rVV10, 0.33 (29%) in optB88-vdW and 0.29 (25%) in RPBE. In rev-vdW-DF2, all of them were too strong. RPBE's error is mostly that of NH₃ and two alkanes, which it binds too weakly or not at all. In rev-vdW-DF2, 7 differences between them of over 0.2 eV (0.61 on average) were 25% off, and 100% had the right sign. So rev-vdW-DF2 missed our pass mark (0.2 eV and 25%, with differences under 50% off and 85% right in sign). Trends between faces are barely tested. No measured case had a halogen, a precursor or a large ligand, or was on Mo or a compound.", "A random 75 early fragments were searched again, about three times as hard and from another seed. In rev-vdW-DF2 that found a state over 0.1 eV lower (3% of a mean formation energy) in 6 of them, by at most 0.8 eV. The larger ones among them had had about 50 to 65 starts on PET-MAD, where later ones have 112."], "first_starts_that_became_something_else_on_PET-MAD": {"cyclo[C(CHCH3)CH2CH2CH2CH2CH2]* + H*": 4, "cyclo[C(CH2CH3)CH2CH2CH2CH2CH]* + H*": 4}, "formation_energy_eV": {"reaction": "8 CH4(g) → cyclo[C(CH2CH3)CH2CH2CH2CH2CH2]* + 8.5 H2(g)", "rev-vdW-DF2": 4.35, "r²SCAN+rVV10": 4.81, "optB88-vdW": 4.38, "RPBE": 7.05, "range": "2.70 eV, 52% of their mean size (0.46 eV without RPBE)", "signs": "agree"}, "in_rev-vdW-DF2": {"bonded": "C to 1 Mo (×3); H to 1 Mo (×2); C to 2 Mo", "bonds_to_the_slab_Å": {"C5–Mo(s)": [2.5], "H7–Mo(s)": [1.96], "C8–Mo(s)": [2.33, 2.41], "C9–Mo(s)": [2.62], "H11–Mo(s)": [2.09], "C21–Mo(s)": [2.69]}, "own_bonds_Å": {"C1–C5": 1.53, "C5–H7": 1.19, "C5–C8": 1.53, "C8–C9": 1.53, "C9–H11": 1.15, "C9–C12": 1.54, "C12–C15": 1.52, "C15–C18": 1.53, "C8–C21": 1.53, "C18–C21": 1.53}, "bader_charge_e": -0.44, "bader_charges_e": {"C1": 0.02, "C5": -0.04, "C8": -0.32, "C9": -0.02, "C12": 0.05, "C15": 0.04, "C18": 0.05, "C21": -0.01}, "work_function_eV": {"clean": 4.45, "with_it": 3.5}, "d_band_centre_of_the_bonded_atoms_when_clean_eV": -0.15, "largest_move_of_a_slab_atom_Å": 0.13, "wavenumbers_cm-1": "48 56 63 95 114 139 190 201 229 300 303 338 401 429 470 486 611 682 722 747 806 832 871 894 911 975 1009 1012 1034 1056 1076 1083 1103 1129 1164 1210 1235 1259 1263 1272 1289 1294 1310 1329 1332 1361 1417 1425 1428 1432 1437 1443 1464 1598 2007 2407 2497 2861 2903 2916 2921 2935 2954 2961 2964 2969 2978 3002 3010", "poses_and_their_eV_above_it_on_the_structures_mesh": [["C to 1 Mo (×3); H to 1 Mo (×2); C to 2 Mo", 0.0], ["C to 1 Mo (×3); H to 1 Mo (×3); C to 2 Mo", 0.01], ["C to 1 Mo (×2); H to 1 Mo (×2); C to 2 Mo", 0.04], ["C to 1 Mo (×2); H to 1 Mo (×2); C to 2 Mo", 0.08]], "structure_Å": "C1 0.00 0.00 2.97; H2 -0.81 0.68 3.27; H3 0.53 0.47 2.13; H4 0.69 -0.10 3.82; C5 -0.59 -1.35 2.57; H6 -1.19 -1.77 3.40; H7 -1.49 -1.07 1.86; C8 0.36 -2.44 2.05; C9 1.85 -2.14 2.19; H10 2.06 -1.09 1.93; H11 2.48 -2.70 1.41; C12 2.49 -2.54 3.53; H13 2.11 -1.86 4.32; H14 3.58 -2.38 3.46; C15 2.16 -3.98 3.90; H16 2.62 -4.25 4.86; H17 2.59 -4.66 3.14; C18 0.65 -4.17 3.94; H19 0.21 -3.52 4.71; H20 0.39 -5.21 4.22; C21 0.01 -3.84 2.58; H22 -1.08 -3.97 2.59; H23 0.38 -4.65 1.88; Mo(s) -0.88 -1.71 0.11; Mo(s) 1.06 -3.54 0.13"}, "run_times": ["a search for a fragment's poses with the learned potential PET-MAD (89 atoms): 1,183 s on 16 vCPUs (Intel Xeon).", "relaxations with a learned potential, and not DFT (89 atoms): 26 s on one shared H100.", "rev-vdW-DF2 relaxation of a slab, 6 runs (66 to 89 atoms): 29 to 838 s each on 16 vCPUs (AMD EPYC, Intel Xeon).", "rev-vdW-DF2 single point on a slab, with a search for lower electronic states, 3 runs (66 to 89 atoms): 27 to 658 s each on 16 vCPUs (AMD EPYC).", "r²SCAN+rVV10 single point on a slab, with a search for lower electronic states, 2 runs (66 to 89 atoms): 165 to 185 s each on 16 vCPUs (AMD EPYC).", "optB88-vdW single point on a slab, with a search for lower electronic states, 2 runs (66 to 89 atoms): 40 to 220 s each on 16 vCPUs (AMD EPYC, Intel Xeon).", "RPBE single point on a slab, with a search for lower electronic states, 2 runs (66 to 89 atoms): 35 to 112 s each on 16 vCPUs (AMD EPYC, Intel Xeon).", "rev-vdW-DF2 force constants of an adsorbate by finite differences in the DFT code, 4 runs (89 atoms): 596 to 2,260 s each on 16 vCPUs (AMD EPYC, Intel Xeon)."]}